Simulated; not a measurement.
{"formula": "RbCo2F6", "space_group": "C2/m", "property": "effective masses", "method": {"name": "r²SCAN+U without spin–orbit coupling or phonons, as the bare bands' conductivity masses, averaged over each edge's carriers at 300 K", "program": "The DFT code and BoltzTraP2 26.3.1"}, "notes": ["A carrier's mass is the harmonic mean over directions.", "The distance to the next band is the least at one k-point, among the states within 0.1 eV of the edge.", "The moments are held in their order, which a real crystal may have lost at 300 K. Another order, even of nearly the same energy, can halve or double a heavy mass.", "Values are capped at 50 mₑ. A heavier mass is only rough, and the interpolation's noise can make it far too light.", "These masses can depend strongly on the U, and with the same U two codes differed by a quarter in one of our tests. Real carriers in such a crystal may hop as small polarons, which are left out.", "The remaining notes are on the crystal's structure and ground state.", "In our tests on five chlorides and bromides, the gap in r²SCAN with a U was up to 1.5 eV too narrow. We have tested no fluoride, whose gap may be several eV too narrow.", "r²SCAN+U can choose the wrong magnetic order, or give one to a crystal that really has none.", "With a U, an order of the d orbitals can distort a crystal far more than it really does."], "caution": "Some of these results are doubtful; see the notes after them.", "values": {"electron_mass_mₑ": 10, "electron_masses_by_direction_mₑ": {"along b": 3.5, "at 19° from a": "over 50", "at 19° from the normal to the ab plane": "over 50"}, "electron_density_of_states_mass_mₑ": 11, "effective_density_of_conduction_states_at_300_K_per_cm3": 9.7e+20, "distance_to_the_next_conduction_band_of_its_spin_eV": 0.01, "hole_mass_mₑ": 8.1, "hole_masses_by_direction_mₑ": {"along b": 2.7, "at 3° from a": "over 50", "at 3° from the normal to the ab plane": "over 50"}, "hole_density_of_states_mass_mₑ": 12, "effective_density_of_valence_states_at_300_K_per_cm3": 1e+21, "distance_to_the_next_valence_band_of_its_spin_eV": 0.03}, "structure": {"cell": {"a": 13.13, "b": 9.24, "c": 5.312, "beta": 113.73}, "sites": [["Rb", "2a", 0, 0, 0], ["Rb", "2d", 0, 0.5, 0.5], ["Co", "8j", 0.2499, 0.1669, 0.7493], ["F", "4i", 0.1622, 0, 0.7807], ["F", "4i", 0.3382, 0, 0.7242], ["F", "8j", 0.1576, 0.1963, 0.3519], ["F", "8j", 0.1594, 0.307, 0.8497]], "relaxed_in": "r²SCAN+U (U = 2.3 eV on Co)", "starting_structure": "a calculated one from the Alexandria database"}, "ground_state": {"method": "r²SCAN+U", "program": "dft", "energy_above_hull_meV_per_atom": 47, "magnetic_order": "antiferromagnetic"}, "notes_on_the_results": {"notes": ["Electrons: 3.54 mₑ along b, 310 at 19° from a and 530 at 19° from the normal to the ab plane, with a harmonic mean of 10.4. Their density-of-states mass, with all bands and valleys, is 11.4 mₑ. At the edge's own wavevector, the next band of its spin lies 0.16 eV higher. Among the states within 0.1 eV of the edge, that vertical distance falls to about 0.01 eV.", "Holes: 2.72 mₑ along b, 1800 at 3° from a and 3300 at 3° from the normal to the ab plane, with a harmonic mean of 8.14. Their density-of-states mass, with all bands and valleys, is 11.6 mₑ. At the edge's own wavevector, the next band of its spin lies 0.18 eV lower. Among the states within 0.1 eV of the edge, that vertical distance falls to about 0.03 eV.", "The gap of these bands, 0.16 eV, is well under HSE06's, 0.56, but HSE06 can overstate the gaps of such compounds, so either may be the nearer.", "The real crystal may be a metal, without these band edges.", "The magnetic cell is twice as large as the crystal's primitive cell. That folds the bands, so the next band can be the same one, brought from another wavevector.", "The remaining notes are on the crystal's structure and ground state.", "The crystal's structure is within 0.1 Å of space group P-31m.", "The crystal's relaxation began in space group P-31m with 9 atoms in the primitive cell, and didn't keep that symmetry.", "Another structure of this formula, one built by analogy in space group Fd-3m, lies 21 meV per atom below the crystal."], "on_the_method": {"known_error": "We have no test on magnets or on bands as narrow as its electrons' and holes', whose masses depend strongly on the functional and the U, and whose real carriers often hop as small polarons."}}, "run_times": {"this_property": ["r²SCAN+U single point with band energies, 5 runs (36 atoms, 80 k-points, spin-polarised): from 47 s (bands at 1 k-point) to 5.0 min (bands at 320 k-points) on 16 vCPUs (Intel Xeon), summing to 14 min.", "BoltzTraP2, band interpolation and Boltzmann transport (36 atoms, 8 bands, 196 irreducible k-points): 4 s on 4 vCPUs (AMD EPYC).", "Together these used 3.8 vCPU-hours."]}}